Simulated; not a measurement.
{"reaction": "MgCp(OiPr) → MgCp + OiPr", "what": "Loss of OiPr from (cyclopentadienyl)(isopropoxo)magnesium as a radical, in the gas", "ligands": {"Cp": "cyclopentadienyl", "OiPr": "isopropoxo"}, "about": "Each species is calculated as one uncharged molecule in vacuum, in its lowest form found, whatever its form in a real solid, liquid or vapour. Molecules are chosen to fill series, and some have never been made.", "series": ["Loss of X from MgCpX as a radical, in the gas", "Loss of OiPr from Mg(OiPr)Z as a radical, in the gas"], "method": {"program": "The DFT code, in Gaussian basis sets, with all electrons and scalar relativity (X2C).", "structures": "Shapes, conformers and spins were searched with the learned potential OrbMol-v2. The lowest few of each spin were then relaxed in PBE0-D3(BJ), which also gave the harmonic vibrations. That used x2c-TZVPPall on C and H, and the energies' basis on other atoms.", "energies": "Single points on those structures, each with a search for lower electronic states, in x2c-TZVPPall (quadruple zeta from K on) with added diffuse functions, and with no counterpoise correction. Open shells are unrestricted, and so is a singlet where that lowers it. Each species has the spin that is lowest in ωB97M-V, which is the main method. ωB97M(2) is a double hybrid.", "CCSD(T)": "On restricted Hartree–Fock orbitals, in x2c-TZVPPall, plus MP2's change on going to x2c-QZVPPall with added diffuse functions. Hf to Hg instead have cc-pwCVTZ-PP and cc-pwCVQZ-PP, with core potentials. The valence is correlated, with any shells just under it, and the rest is frozen. It isn't extrapolated to a complete basis.", "thermal_terms": "An ideal gas at 1 bar, of rigid rotors with PBE0-D3(BJ)'s unscaled harmonic vibrations. The entropy of modes under about 100 cm⁻¹ is damped by Grimme's formula. Only one conformer counts, so entropies and free energies of floppy molecules are rough. All the methods share these terms, and the spin–orbit shift.", "charges_and_bond_orders": "Intrinsic charges and spin populations come from the DFT code's own form of intrinsic atomic orbitals, and bond orders are Wiberg–Mayer indices in similar orbitals.", "spin_orbit_coupling": "Only degenerate radicals' first-order lowering is counted, from their PBE0 orbitals, or for a free atom from the DFT code's built-in PBE atom."}, "check_against_measurements": "This reaction counts as unchecked, as the check had too few cases like it. On 36 measured main-group bond enthalpies (nearly all to H, halogens or alkyls, and none of them to Ga or In), ωB97M-V is off by a mean of 10 kJ/mol (3.1%), and passes the marks that were set beforehand.", "check_of_the_search": "Of 139 random reactions that were searched again, with 2.5 times the effort and other random starts, 0 of 263 species and 2 of 32 saddles came out over 4 kJ/mol lower. The largest fall in a barrier was 41 kJ/mol (13%). The reaction enthalpies moved by a mean of 0.1 kJ/mol (0.04%). That leaves out 1 whose repeat hadn't ended.", "products_less_reactants": {"enthalpy_at_298_K_kJ_per_mol": {"ωB97M-V": 405.6, "PBE0-D3(BJ)": 375.7, "r²SCAN-D4": 376.6, "ωB97M(2)": 391.8, "CCSD(T)": 410.5}, "agreement": "The 5 values agree on its sign. They span 35 kJ/mol, or 9% of ωB97M-V's.", "its_parts_kJ_per_mol": {"ωB97M-V electronic energy": 415.1, "spin–orbit shift": 0.0, "PBE0-D3(BJ) zero-point energy": -8.7, "heating to 298 K": -0.9}, "PBE0-D3(BJ)_entropy_at_298_K_J_per_mol_K": 144, "ωB97M-V_Gibbs_energy_at_1_bar_kJ_per_mol": {"298 K": 363, "500 K": 330, "700 K": 297}, "D3(BJ)_dispersion's_part_of_PBE0's_value_kJ_per_mol": 7.8}, "the_broken_bond_in_PBE0-D3(BJ)": {"ligand": "OiPr", "distances_Å": {"Mg–O": 1.77}, "bond_order": 0.34, "relaxed_force_constant_N_per_m": 291, "ligand's_intrinsic_charge_e": -0.86, "ligand's_Bader_charge_e": -0.89, "electronic_energy_to_part_the_unrelaxed_fragments_kJ_per_mol": 391, "their_relaxation_afterwards_kJ_per_mol": {"the rest": -2, "the ligand": -5}}, "ceilings_on_the_rate": {"method": "A rough ceiling, as no path was searched: the equilibrium constant, times the rate at which the two products would rejoin if every collision of hard spheres 5 Å across did so, and at most kT/h. A barrier to rejoining, a change of spin or the need to line up makes the real rate lower, perhaps by powers of ten. It's the forward rate alone, in the high-pressure limit, so a small molecule at a reactor's pressure can be far slower, and a surface far faster. The rates aren't checked against measurements, and an error of 10 kJ/mol changes one 8-fold at 300 °C. The methods share their entropies, whose error can be tenfold too, and isn't in the spread.", "200 °C": {"log10_of_the_rate_per_s": {"ωB97M-V": -27.1, "PBE0-D3(BJ)": -23.8, "r²SCAN-D4": -23.9, "ωB97M(2)": -25.6, "CCSD(T)": -27.6}, "spread_across_methods_in_powers_of_ten": 3.8, "in_ωB97M-V": {"set_by": "the products' parting", "ΔH_kJ_per_mol": 404, "log10_of_the_prefactor_of_exp(−ΔH/RT)_per_s": 17.5}}, "300 °C": {"log10_of_the_rate_per_s": {"ωB97M-V": -19.2, "PBE0-D3(BJ)": -16.5, "r²SCAN-D4": -16.6, "ωB97M(2)": -18.0, "CCSD(T)": -19.7}, "spread_across_methods_in_powers_of_ten": 3.2, "in_ωB97M-V": {"set_by": "the products' parting", "ΔH_kJ_per_mol": 403, "log10_of_the_prefactor_of_exp(−ΔH/RT)_per_s": 17.5}}, "400 °C": {"log10_of_the_rate_per_s": {"ωB97M-V": -13.7, "PBE0-D3(BJ)": -11.4, "r²SCAN-D4": -11.4, "ωB97M(2)": -12.6, "CCSD(T)": -14.1}, "spread_across_methods_in_powers_of_ten": 2.7, "in_ωB97M-V": {"set_by": "the products' parting", "ΔH_kJ_per_mol": 402, "log10_of_the_prefactor_of_exp(−ΔH/RT)_per_s": 17.5}}}, "species": [{"species": "MgCp(OiPr)", "name": "(cyclopentadienyl)(isopropoxo)magnesium", "formula": "C8H12MgO", "spin": "singlet", "starts_relaxed": {"by the learned potential": 32, "by DFT, until clearly higher": 1}, "in_PBE0-D3(BJ)": {"bonds_to_the_centre": [{"ligand": "Cp", "count": 1, "binds": "by 5 of its 5 possible donor atoms", "distances_Å": {"Mg–C": [2.3, 2.301, 2.303, 2.304, 2.305]}, "sum_of_those_bonds'_orders": 0.29, "ligand's_intrinsic_charge_e": -0.9}, {"ligand": "OiPr", "count": 1, "distances_Å": {"Mg–O": 1.77}, "bond_order": 0.34, "relaxed_force_constant_N_per_m": 291, "ligand's_intrinsic_charge_e": -0.86}], "angles_degrees": {"Cp–Mg–O": [179]}, "centre's_charge_e": {"intrinsic": 1.76, "Bader": 1.73}, "dipole_moment_D": 1.25, "highest_filled_level_eV": -6.71, "orbital_gap_eV": 6.17, "zero_point_energy_kJ_per_mol": 476.0, "entropy_at_298_K_J_per_mol_K": 450, "strongest_harmonic_infrared_bands_[cm⁻¹,km/mol]": [[805, 262], [1272, 403], [2939, 77], [3111, 80], [3121, 68]], "atoms_Å": "Mg 0.000 0.000 0.000; C 1.361 0.959 -1.591; C 1.481 1.719 -0.403; C 0.218 2.290 -0.119; C -0.684 1.883 -1.131; C 0.022 1.060 -2.041; H 2.155 0.416 -2.081; H 2.384 1.856 0.173; H -0.012 2.940 0.712; H -1.722 2.169 -1.209; H -0.384 0.605 -2.932; C 0.289 -3.674 1.118; C -0.533 -2.550 1.731; C -0.074 -2.251 3.150; O -0.476 -1.417 0.948; H -0.052 -3.880 0.102; H 1.343 -3.384 1.073; H 0.211 -4.595 1.701; H -1.579 -2.896 1.787; H 0.974 -1.934 3.144; H -0.163 -3.128 3.796; H -0.672 -1.445 3.579"}}, {"species": "MgCp", "name": "(cyclopentadienyl)magnesium", "formula": "C5H5Mg", "spin": "doublet", "⟨S²⟩_in_ωB97M-V": 0.75, "starts_relaxed": {"by the learned potential": 24, "by DFT, until clearly higher": 1}, "in_PBE0-D3(BJ)": {"bonds_to_the_centre": [{"ligand": "Cp", "count": 1, "binds": "by 5 of its 5 possible donor atoms", "distances_Å": {"Mg–C": [2.349, 2.349, 2.351, 2.352, 2.353]}, "sum_of_those_bonds'_orders": 0.27, "ligand's_intrinsic_charge_e": -0.94}], "centre's_charge_e": {"intrinsic": 0.94, "Bader": 0.89}, "centre's_intrinsic_spin_population": 0.94, "dipole_moment_D": 0.46, "highest_filled_level_eV": -4.89, "orbital_gap_eV": 2.96, "zero_point_energy_kJ_per_mol": 219.4, "entropy_at_298_K_J_per_mol_K": 295, "strongest_harmonic_infrared_bands_[cm⁻¹,km/mol]": [[383, 48], [802, 247], [1033, 30], [1156, 8], [1470, 5]], "atoms_Å": "Mg 0.000 0.000 0.000; C -0.815 2.184 -0.316; C 0.221 2.251 0.643; C 1.426 1.867 0.013; C 1.135 1.562 -1.337; C -0.250 1.758 -1.540; H -1.852 2.436 -0.150; H 0.114 2.563 1.672; H 2.402 1.834 0.474; H 1.850 1.255 -2.087; H -0.779 1.628 -2.472"}}, {"species": "OiPr", "name": "isopropoxyl radical", "formula": "C3H7O", "smiles": "CC(C)[O]", "spin": "doublet", "⟨S²⟩_in_ωB97M-V": 0.754}], "run_times": ["search over shapes, conformers and spins, with the learned potential OrbMol-v2, 3 runs (11 to 22 atoms): 14 to 110 s each on 4 vCPUs (AMD EPYC).", "PBE0-D3(BJ) relaxations and vibrations, in the DFT code (22 atoms): 103 s on 8 vCPUs (AMD EPYC).", "single points in four functionals, with PBE0's charges and bond orders, in the DFT code (22 atoms): 94 s on 8 vCPUs (AMD EPYC).", "PBE0-D3(BJ) relaxations and vibrations, in the DFT code, 2 runs (11 atoms): 35 to 46 s each on 4 vCPUs (AMD EPYC).", "single points in four functionals, with PBE0's charges and bond orders, in the DFT code, 2 runs (11 atoms): 49 to 67 s each on 4 vCPUs (AMD EPYC).", "CCSD(T) in a triple-zeta basis, and MP2 in a quadruple-zeta one, in the DFT code (22 atoms): 565 s on 32 vCPUs (AMD EPYC).", "CCSD(T) in a triple-zeta basis, and MP2 in a quadruple-zeta one, in the DFT code (11 atoms): 84 s on 16 vCPUs (AMD EPYC).", "CCSD(T) in a triple-zeta basis, and MP2 in a quadruple-zeta one, in the DFT code (11 atoms): 95 s on 8 vCPUs (AMD EPYC).", "PBE0-D3(BJ) single points of the two unrelaxed fragments, in the DFT code (11 atoms): 6 s on 8 vCPUs (AMD EPYC)."]}